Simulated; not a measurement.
{"formula": "Zr4RhAg", "space_group": "Cmmm", "property": "plasma frequency and Fermi velocity", "method": {"name": "r²SCAN", "program": "The DFT code and BoltzTraP2 26.3.1", "known_error": "In our tests on 28 metals, its plasma frequencies missed the measured ones by 13% in the median and were mostly too high, most of all in the magnets Fe and FeSn, at 1.7 and 2.6 times the measured."}, "notes": ["BoltzTraP2 interpolated the bands from 754 irreducible k-points. The sums over the Fermi surface are at 300 K, without spin–orbit coupling. The plasma frequency is Drude's, unscreened. All electrons are taken to have one mean free path λ, which isn't calculated. Correlations that make electrons heavier are left out."], "structure": {"cell": {"a": 4.71, "b": 10.906, "c": 4.714}, "sites": [["Zr", "4i", 0, 0.3433, 0], ["Zr", "4j", 0, 0.1568, 0.5], ["Rh", "2a", 0, 0, 0], ["Ag", "2c", 0.5, 0, 0.5]], "relaxed_in": "r²SCAN", "starting_structure": "a calculated one from the Open Quantum Materials Database"}, "values": {"plasma_frequency_eV": 3.39, "rms_fermi_velocity_1e5_m_per_s": 4.21, "resistivity_times_mean_free_path_1e-16_ohm_m2": 20.0, "lowest_plasma_frequency_eV": 3.26, "highest_plasma_frequency_eV": 3.48, "resistivity_times_mean_free_path_along_best_axis_1e-16_ohm_m2": 18.6, "resistivity_times_mean_free_path_along_worst_axis_1e-16_ohm_m2": 20.9}, "ground_state": {"method": "r²SCAN", "program": "dft", "energy_above_hull_meV_per_atom": 27, "magnetic_order": "none"}, "notes_on_the_results": {"notes": ["The plasma frequency is 3.48 eV along b, 3.42 along c and 3.26 along a, with a root mean square of 3.39. On their own k-mesh, these sums have 0.50 states per eV and atom at the Fermi level.", "The resistivity times λ is 18.6 × 10⁻¹⁶ Ω m² along b, 20.8 along a and 20.9 along c, with a harmonic mean of 20.0.", "The remaining notes are on the crystal's structure and ground state.", "The crystal lies 27 meV per atom above another structure of this formula, one from OQMD in space group P4/mmm."]}, "run_times": {"this_property": ["r²SCAN single point with band energies (6 atoms, 420 k-points, bands at 117 k-points): 12 s on 4 vCPUs (Intel Xeon).", "r²SCAN single point with band energies, 4 runs (6 atoms, 420 k-points): from 5 s (bands at 268 k-points) to 9 s (bands at 320 k-points) on 16 vCPUs, summing to 30 s.", "BoltzTraP2, band interpolation and Boltzmann transport, 3 runs (6 atoms, 5 bands): from 5 s (117 irreducible k-points) to 9 s (754 irreducible k-points) on 4 vCPUs (AMD EPYC), summing to 19 s.", "Together these used 10 vCPU-minutes."]}}